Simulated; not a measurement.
{"formula": "U2VS6", "space_group": "P2_1/c", "property": "plasma frequency and Fermi velocity", "method": {"name": "r²SCAN", "program": "The DFT code and BoltzTraP2 26.3.1", "known_error": "In our tests on 28 metals, its plasma frequencies missed the measured ones by 13% in the median and were mostly too high, most of all in the magnets Fe and FeSn, at 1.7 and 2.6 times the measured."}, "notes": ["BoltzTraP2 interpolated the bands from 438 irreducible k-points. The sums over the Fermi surface are at 300 K, without spin–orbit coupling. The plasma frequency is Drude's, unscreened. All electrons are taken to have one mean free path λ, which isn't calculated. Correlations that make electrons heavier are left out.", "In reality an actinide's 5f bands are much changed by spin–orbit coupling and by correlation, which are left out, so these figures are only a rough guide wherever those bands reach the Fermi level.", "These are the figures of the magnetic order that is given, and can change much with that order.", "The remaining notes are on the crystal's structure and ground state.", "A partly filled 5f shell has several states in r²SCAN, and a calculation can end in one that is up to 0.1 eV per atom above the lowest, with another gap and another ranking of the magnetic orders.", "The ground state's moments on uranium are the spins alone, without the orbital moments that spin–orbit coupling brings. The real moments on uranium, and their order, may be quite different, or they may vanish.", "r²SCAN puts the filled 5f levels of uranium too high and the empty ones too low, which can close a gap, and then makes its magnetic order unreliable.", "Without a U, r²SCAN can turn an insulating sulfide or selenide with moments into a metal, as r²SCAN did GaV₄S₈ in our tests, though most such metals had no gap in HSE06 either.", "r²SCAN can give a metal moments that are too large, or that the real one lacks, and can choose the wrong order."], "values": {"plasma_frequency_eV": 0.57, "rms_fermi_velocity_1e5_m_per_s": 0.77, "resistivity_times_mean_free_path_1e-16_ohm_m2": 127, "lowest_plasma_frequency_eV": 0.36, "highest_plasma_frequency_eV": 0.66, "resistivity_times_mean_free_path_along_best_axis_1e-16_ohm_m2": 97.8, "resistivity_times_mean_free_path_along_worst_axis_1e-16_ohm_m2": 286, "spin_polarisation_of_current_percent": 98}, "structure": {"cell": {"a": 6.067, "b": 6.977, "c": 10.497, "beta": 123.98}, "sites": [["U", "4e", 0.306, 0.1197, 0.7565], ["V", "2a", 0, 0, 0], ["S", "4e", 0.1178, 0.0359, 0.2548], ["S", "4e", 0.2124, 0.6931, 0.0608], ["S", "4e", 0.3906, 0.1743, 0.0594]], "relaxed_in": "r²SCAN", "starting_structure": "a calculated one from the Alexandria database"}, "ground_state": {"method": "r²SCAN", "program": "dft", "energy_above_hull_meV_per_atom": 48, "magnetic_order": "ferromagnetic"}, "notes_on_the_results": {"notes": ["The plasma frequency is 0.66 eV along b, 0.64 at 20° from [101] and 0.36 at 15° from [10−1], with a root mean square of 0.57.", "The resistivity times λ is 97.8 × 10⁻¹⁶ Ω m² along b, 101 at 24° from [101] and 286 at 11° from [10−1], with a harmonic mean of 127.", "The mean plasma frequency is 0.57 eV for the majority spin and 0.05 eV for the minority spin, which add in squares. In these sums the two spins have 0.44 and 0.00 states per eV and atom. With one relaxation time, the current's spin polarisation is 98%, in favour of the majority spin.", "The remaining notes are on the crystal's structure and ground state.", "Spin–orbit coupling takes the ground state's density of states at the Fermi level from 0.48 to 0.61 per eV per atom."]}, "run_times": {"this_property": ["r²SCAN single point with band energies, 6 runs (18 atoms, 240 k-points, spin-polarised): from 1.7 min (bands at 164 k-points) to 3.5 min (bands at 320 k-points) on 16 vCPUs (Intel Xeon), summing to 14 min.", "BoltzTraP2, band interpolation and Boltzmann transport, 3 runs (18 atoms): from 4 s (15 bands, 63 irreducible k-points) to 7 s (16 bands, 438 irreducible k-points) on 4 vCPUs, summing to 16 s.", "Together these used 3.8 vCPU-hours."]}}